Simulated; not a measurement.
{"formula": "Eu2Te4O11", "space_group": "C2/c", "property": "effective masses", "method": {"name": "r²SCAN without spin–orbit coupling or phonons, as the bare bands' conductivity masses, averaged over each edge's carriers at 300 K", "program": "The DFT code and BoltzTraP2 26.3.1"}, "notes": ["A carrier's mass is the harmonic mean over directions.", "The distance to the next band is the least at one k-point, among the states within 0.1 eV of the edge.", "A density-of-states mass is that of one band with both spins which would hold as many carriers.", "Spin–orbit coupling on its heavy atoms can change the masses markedly.", "The moments are held in their order, which a real crystal may have lost at 300 K. Another order, even of nearly the same energy, can halve or double a heavy mass.", "Values are capped at 50 mₑ. A heavier mass is only rough, and the interpolation's noise can make it far too light.", "Coordinates of k are in the reciprocal axes of the conventional cell.", "The remaining notes are on the crystal's structure and ground state.", "r²SCAN puts Eu's filled 4f levels too high, which narrows the gap of a compound of divalent Eu or closes it, and its volume can be 5% too small. It also binds trivalent Eu too weakly, by about 0.6 eV for each Eu atom beyond its usual error, in our test against measurement.", "Beside the open 4f shell of trivalent Ce, Eu or Yb, the gap in r²SCAN usually opens at the 4f levels, and was 4 to 8 times too narrow in our tests on five oxides.", "r²SCAN can choose the wrong magnetic order, or give one to a crystal that really has none."], "caution": "Some of these results are doubtful; see the notes after them.", "structure": {"cell": {"a": 12.555, "b": 5.208, "c": 16.286, "beta": 105.61}, "sites": [["Eu", "8f", 0.1189, 0.2462, 0.0373], ["Te", "8f", 0.1193, 0.2222, 0.6998], ["Te", "8f", 0.1312, 0.2214, 0.3745], ["O", "4e", 0, 0.6486, 0.25], ["O", "8f", 0.023, 0.0866, 0.5988], ["O", "8f", 0.0715, 0.3873, 0.4537], ["O", "8f", 0.1473, 0.4495, 0.1694], ["O", "8f", 0.2087, 0.0386, 0.9463], ["O", "8f", 0.2461, 0.0657, 0.6263]], "relaxed_in": "r²SCAN", "starting_structure": "a measured one from the Crystallography Open Database"}, "values": {"electron_mass_mₑ": "over 50", "electron_masses_by_direction_mₑ": {"along b": 40, "at 7° from a": "over 50", "at 7° from the normal to the ab plane": "over 50"}, "electron_density_of_states_mass_mₑ": 21, "effective_density_of_conduction_states_at_300_K_per_cm3": 2.5e+21, "conduction_bottom_at": "zone-boundary point k = (0.5, 0.5, 0)", "distance_to_the_next_conduction_band_of_its_spin_eV": 0.0, "distance_to_the_conduction_bottom_of_the_other_spin_eV": 3.44, "hole_mass_mₑ": 3.8, "hole_masses_by_direction_mₑ": {"at 7° from the normal to the ab plane": 2.0, "at 7° from a": 6.0, "along b": 7.7}, "hole_density_of_states_mass_mₑ": 2.3, "effective_density_of_valence_states_at_300_K_per_cm3": 8.8e+19, "valence_top_at": "Γ", "distance_to_the_next_valence_band_of_its_spin_eV": 0.0, "distance_to_the_valence_top_of_the_other_spin_eV": 0.09}, "ground_state": {"method": "r²SCAN", "program": "dft", "energy_above_hull_meV_per_atom": 0, "magnetic_order": "ferromagnetic", "kind_of_order_is_decided_in_this_method": false}, "notes_on_the_results": {"notes": ["Electrons, whose edge lies at the zone-boundary point k = (0.5, 0.5, 0): 39.9 mₑ along b, 53 at 7° from a and 95 at 7° from the normal to the ab plane, with a harmonic mean of 55. Their density-of-states mass, that of one band with both spins which would hold as many carriers as all their valleys do, is 21.5 mₑ. At the edge's own wavevector, the next band of its spin lies 0.02 eV higher. Among the states within 0.1 eV of the edge, that vertical distance falls to zero. The other spin's edge lies about 3.44 eV higher.", "The gap of these bands, 0.36 eV, is well under HSE06's, 2.61, so their edges may be other states than the real ones, or have other shapes.", "A check of the slopes at some points suggests that the interpolation makes the electrons about 8% too heavy.", "The remaining notes are on the crystal's structure and ground state.", "Its Eu has a moment of about 6 μB, which marks it as trivalent, or nearly so. The real trivalent ion has no moment in its ground state, since its orbital moment, which is left out here, cancels its spin. r²SCAN also puts its one empty majority-spin 4f level at or just above the Fermi level, which closes any real gap or makes it far too narrow.", "The magnetic order is undecided, since the lowest states are too close to rank with confidence.", "The gap depends on the order: in r²SCAN and on the same k-points, another state, with opposed spins and no net moment, has a gap that is 0.06 eV wider.", "The ground state's band edges weren't searched for again with spin–orbit coupling, so its gap with that may be too wide."], "on_the_method": {"known_error": "We have no test on magnets or on bands as narrow as its electrons' and holes', whose masses depend strongly on the functional, and whose real carriers often hop as small polarons."}}, "run_times": {"this_property": ["r²SCAN single point with band energies, 9 runs (34 atoms, 120 k-points, spin-polarised): from 45 s (bands at 1 k-point) to 3.9 min (bands at 160 k-points) on 16 vCPUs (AMD EPYC), summing to 20 min.", "BoltzTraP2, band interpolation and Boltzmann transport (34 atoms, 17 bands, 439 irreducible k-points): 23 s on 4 vCPUs (AMD EPYC).", "Together these used 5.5 vCPU-hours."]}}